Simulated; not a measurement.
{"formula": "Ga2O3", "crystal": "α-Ga2O3", "space_group": "R-3c", "property": "how much a point defect lowers the lattice thermal conductivity", "of": {"defect": "Mo on Ga's site", "site": "12c (0, 0, 0.1448)", "charge": 3, "unpaired_electrons": 0, "guest's_distance_from_that_site_in_r²SCAN_Å": 0.05, "masses_amu": {"Mo": 96.0, "Ga": 69.7}, "1e20_per_cm3_as_percent_of_the_atoms": 0.097}, "series": ["Defects on Ga's site in α-Ga2O3, at a charge of +3, as scatterers of heat", "Mo on Ga's site in α-Ga2O3, at each charge, as a scatterer of heat", "Mo on Ga's site in different crystals, at a charge of +3, as a scatterer of heat"], "method": {"programs": "VASP 6.6.1 for the forces, phono3py 4.13 for three-phonon scattering and the Boltzmann equation, FourPhonon 1.3 for four-phonon scattering, and our own scripts for the sum over the three lowest branches, isotope scattering (by Tamura's formula), relaxations, force constants and T-matrix", "steps": ["The defect's spin and starting structure were taken from a separate search of ours in VASP, among several structures.", "It was relaxed in r²SCAN in supercells of 80 and 160 sites, and from r²SCAN's structure in HSE06 and in PBEsol in 80, each at that method's own lattice constants, in a uniform background charge. Its distances and stretching constants are given for the large supercell in r²SCAN, and for the small one in the other two.", "In each of those, force constants were calculated for the guest and its first neighbours, and for any far-moved or spin-bearing atoms and their neighbours, by moves of ±0.02 Å, with symmetry used for equivalent atoms. In r²SCAN's small supercell that was done for the nearest 11 atoms, out to about the second neighbours, and every method takes the outer ones' part from there. HSE06 and PBEsol take the change from the small supercell to the large one from r²SCAN. Further out, to about 8 Å, the change in the force constants comes from the defect's strain and the pure crystal's third-order constants.", "Each phonon's rate of scattering is the T-matrix's, which holds to all orders for one defect in an endless crystal (after Mingo and others, 2010). It's averaged over the defect's orientations, multiplied by the concentration, and added to the phonon's other rates. A rate that is given for a frequency is a weighted mean over the phonons within about 12% of it, each scaled to it as the fourth power (or within about 20% and as the square, for the pure crystal's). So near a sharp resonance it can be far from the rate at that very frequency. Mass and bonds interfere, so their separate parts don't add up to the whole. A resonance here is a frequency at which one scattering channel's phase shift rises through an odd multiple of π/2, where that channel scatters as strongly as it can. It may be sharp or very broad, and is counted only if the shift goes on by at least 0.1π before it falls back. The shifts are found with the crystal's spectrum smoothed over about 0.2% of its highest frequency, so a resonance that needs a sharper feature of that spectrum, such as a flat band's edge, isn't counted. In 200 tests on coarser grids of frequencies and wavevectors, 96% gave the same result within 3%. In the others the lowest resonance moved by up to 60%, or was found on only one grid.", "The pure crystal was relaxed in each method, at 0 K and with no thermal expansion. HSE06's was relaxed in r²SCAN with the hybrid's change in the forces and stress added, as found in a supercell of 80 atoms.", "Its harmonic force constants come from moving each atom by ±0.02 Å, in r²SCAN in a supercell of 160 atoms. HSE06's and PBEsol's are those, plus the method's own difference from r²SCAN in 80 atoms. Each supercell has one k-point, away from Γ, and a cutoff of 420 eV. The dipoles' long-range part has VASP's Born charges in PBEsol, and the electronic permittivity in r²SCAN from our DFT code. It's multiplied by 1.05 in HSE06 and 0.90 in PBEsol, as fitted to their distant force constants.", "Its third- and fourth-order constants were fitted to the forces in small, randomly shaken supercells, in r²SCAN and in PBEsol. HSE06 has no fit of its own. It takes r²SCAN's, with the third order multiplied by 0.96, the ratio of the two methods' cubic forces in one shaken supercell.", "The conductivity is the lattice's alone, with three-phonon, four-phonon and natural isotope scattering, and is a mean over directions unless one is named. Relaxation times were summed over a mesh of 2,535 wavevectors, except in the three lowest branches, which our own script summed over 6,000 distinct ones that crowd towards Γ. There the three- and four-phonon rates are interpolated, with the three-phonon ones near Γ calculated on meshes two and four times as fine. For longer waves than were calculated, both are taken to fall as the square of the frequency. What the full solution of the Boltzmann equation adds to the relaxation times' result was taken from a mesh of 441 wavevectors, and the tunnelling between branches was added."], "known_error": "This method missed our pass mark against measurements at 300 K. For 11 impurities that give few free carriers, r²SCAN's added thermal resistivity is typically off by a factor of 1.6, either way, where the mark was 1.5. The worst three are off by 2.5 to 3, and the conductivity itself typically by 22%. Of 21 pairs of their samples that differ clearly, 15 are in the right order. A twelfth impurity gave no result. No oxide is in that check. It's much worse for dopants that give free carriers. For five in Si, 3C-SiC and GaN, the measured added resistivity is typically four times r²SCAN's, and can be far more, probably because the carriers' own scattering is left out. So these values aren't those of a crystal with that many free carriers. The change in the force constants is cut off beyond the nearest atoms, in every method alike. Against r²SCAN's own forces for a frozen sound wave, on ten dopants, that put the bonds' part of the scattering off by about 10% in the middle of the acoustic band, and by a typical factor of 1.5 (2.7 at worst) at the lowest frequencies tested, either way. Against published calculations of 12 defects, r²SCAN's added resistivity is within 40% for nine. For three shallow dopants it's about two to four times smaller than theirs, which we haven't explained."}, "results": {"r²SCAN": {"mean_conductivity_at_300_K_without_free_carriers_W_per_m_K": {"pure": 16.2, "1e17 per cm³": 16.2, "1e18 per cm³": 16.1, "1e19 per cm³": 15.8, "1e20 per cm³": 13.3, "1e21 per cm³": 7.54}, "defects_per_cm3_that_lower_it_by": {"a tenth": 4.7e+19, "half": 8e+20}, "with_1e20_defects_per_cm3": {"fall_at_300_K_percent": 18, "added_thermal_resistivity_at_300_K_m_K_per_kW": 13, "conductivity_at_300_K_with_part_of_the_scattering_W_per_m_K": {"the change of mass alone": 16.0, "the change of the bonds alone": 13.5}, "other_conductivities_W_per_m_K": {"across c, at 300 K": {"pure": 16.4, "with_defects": 13.6}, "along c, at 300 K": {"pure": 15.7, "with_defects": 12.8}, "at 200 K": {"pure": 28.0, "with_defects": 20.4}, "at 400 K": {"pure": 11.6, "with_defects": 10.1}, "at 600 K": {"pure": 7.45, "with_defects": 6.86}, "with boundaries that limit free paths to 20 nm, at 300 K": {"pure": 5.98, "with_defects": 5.13}, "with boundaries that limit free paths to 100 nm, at 300 K": {"pure": 9.24, "with_defects": 7.5}, "with boundaries that limit free paths to 1000 nm, at 300 K": {"pure": 13.1, "with_defects": 10.5}}, "below_which_half_of_the_heat_is_carried_by_relaxation_times_at_300_K": {"frequency_THz": {"pure": 2.6}, "free_path_nm": {"pure": 65}}, "mean_scattering_rates_of_phonons_at_300_K_per_ns": {"1.5 THz": {"by_the_defects": 4.3, "by_their_mass_alone": 0.038, "by_their_bonds_alone": 4.0, "in_the_pure_crystal": 40}, "2 THz": {"by_the_defects": 19, "by_their_mass_alone": 0.14, "by_their_bonds_alone": 17, "in_the_pure_crystal": 70}, "3 THz": {"by_the_defects": 160, "by_their_mass_alone": 1.4, "by_their_bonds_alone": 140, "in_the_pure_crystal": 180}, "4 THz": {"by_the_defects": 130, "by_their_mass_alone": 9.5, "by_their_bonds_alone": 120, "in_the_pure_crystal": 370}, "6 THz": {"by_the_defects": 130, "by_their_mass_alone": 9.3, "by_their_bonds_alone": 130, "in_the_pure_crystal": 420}, "8 THz": {"by_the_defects": 140, "by_their_mass_alone": 11, "by_their_bonds_alone": 140, "in_the_pure_crystal": 850}}}, "lowest_resonance": {"frequency_THz": 3.1}, "the_guest's_neighbours": [{"to": "3 O", "distance_Å": 1.81, "stretching_constant_eV_per_Å2": 20.4}, {"to": "3 O", "stretching_constant_eV_per_Å2": 4.3}], "Ga's_neighbours_in_the_pure_crystal": [{"to": "3 O", "distance_Å": 1.93, "stretching_constant_eV_per_Å2": 6.8}, {"to": "3 O", "distance_Å": 2.07, "stretching_constant_eV_per_Å2": 1.5}], "principal_stiffnesses_against_moving_that_atom_alone_eV_per_Å2": {"Mo": [33.4, 41.9, 41.9], "Ga in the pure crystal": [15.2, 19.5, 19.5]}}, "HSE06": {"mean_conductivity_at_300_K_without_free_carriers_W_per_m_K": {"pure": 14.6, "1e17 per cm³": 14.6, "1e18 per cm³": 14.5, "1e19 per cm³": 14.2, "1e20 per cm³": 12.2, "1e21 per cm³": 7.06}, "defects_per_cm3_that_lower_it_by": {"a tenth": 5.3e+19, "half": 9.1e+20}, "with_1e20_defects_per_cm3": {"fall_at_300_K_percent": 16, "added_thermal_resistivity_at_300_K_m_K_per_kW": 13, "conductivity_at_300_K_with_part_of_the_scattering_W_per_m_K": {"the change of mass alone": 14.4, "the change of the bonds alone": 12.4}, "other_conductivities_W_per_m_K": {"across c, at 300 K": {"pure": 14.7, "with_defects": 12.3}, "along c, at 300 K": {"pure": 14.4, "with_defects": 12.0}, "at 200 K": {"pure": 24.8, "with_defects": 18.6}, "at 400 K": {"pure": 10.4, "with_defects": 9.22}, "at 600 K": {"pure": 6.83, "with_defects": 6.33}, "with boundaries that limit free paths to 20 nm, at 300 K": {"pure": 5.68, "with_defects": 4.94}, "with boundaries that limit free paths to 100 nm, at 300 K": {"pure": 8.57, "with_defects": 7.1}, "with boundaries that limit free paths to 1000 nm, at 300 K": {"pure": 11.9, "with_defects": 9.74}}, "below_which_half_of_the_heat_is_carried_by_relaxation_times_at_300_K": {"frequency_THz": {"pure": 2.6}, "free_path_nm": {"pure": 58}}, "mean_scattering_rates_of_phonons_at_300_K_per_ns": {"1.5 THz": {"by_the_defects": 4.7, "by_their_mass_alone": 0.04, "by_their_bonds_alone": 4.4, "in_the_pure_crystal": 47}, "2 THz": {"by_the_defects": 21, "by_their_mass_alone": 0.15, "by_their_bonds_alone": 18, "in_the_pure_crystal": 82}, "3 THz": {"by_the_defects": 150, "by_their_mass_alone": 1.5, "by_their_bonds_alone": 130, "in_the_pure_crystal": 220}, "4 THz": {"by_the_defects": 120, "by_their_mass_alone": 9.8, "by_their_bonds_alone": 120, "in_the_pure_crystal": 420}, "6 THz": {"by_the_defects": 130, "by_their_mass_alone": 9.3, "by_their_bonds_alone": 130, "in_the_pure_crystal": 470}, "8 THz": {"by_the_defects": 150, "by_their_mass_alone": 10, "by_their_bonds_alone": 150, "in_the_pure_crystal": 980}}}, "lowest_resonance": {"frequency_THz": 3.1}, "the_guest's_neighbours": [{"to": "3 O", "distance_Å": 1.79, "stretching_constant_eV_per_Å2": 22.6}, {"to": "3 O"}], "Ga's_neighbours_in_the_pure_crystal": [{"to": "3 O", "distance_Å": 1.92, "stretching_constant_eV_per_Å2": 6.3}, {"to": "3 O", "distance_Å": 2.08, "stretching_constant_eV_per_Å2": 1.1}], "principal_stiffnesses_against_moving_that_atom_alone_eV_per_Å2": {"Mo": [36.0, 45.1, 45.1], "Ga in the pure crystal": [14.7, 19.1, 19.1]}}, "PBEsol": {"mean_conductivity_at_300_K_without_free_carriers_W_per_m_K": {"pure": 15.1, "1e17 per cm³": 15.1, "1e18 per cm³": 15.1, "1e19 per cm³": 14.7, "1e20 per cm³": 12.3, "1e21 per cm³": 6.96}, "defects_per_cm3_that_lower_it_by": {"a tenth": 4.5e+19, "half": 7.7e+20}, "with_1e20_defects_per_cm3": {"fall_at_300_K_percent": 18, "added_thermal_resistivity_at_300_K_m_K_per_kW": 15, "conductivity_at_300_K_with_part_of_the_scattering_W_per_m_K": {"the change of mass alone": 14.9, "the change of the bonds alone": 12.5}, "other_conductivities_W_per_m_K": {"across c, at 300 K": {"pure": 15.4, "with_defects": 12.7}, "along c, at 300 K": {"pure": 14.4, "with_defects": 11.7}, "at 200 K": {"pure": 26.0, "with_defects": 18.8}, "at 400 K": {"pure": 10.8, "with_defects": 9.33}, "at 600 K": {"pure": 6.99, "with_defects": 6.4}, "with boundaries that limit free paths to 20 nm, at 300 K": {"pure": 5.72, "with_defects": 4.89}, "with boundaries that limit free paths to 100 nm, at 300 K": {"pure": 8.75, "with_defects": 7.07}, "with boundaries that limit free paths to 1000 nm, at 300 K": {"pure": 12.3, "with_defects": 9.79}}, "below_which_half_of_the_heat_is_carried_by_relaxation_times_at_300_K": {"frequency_THz": {"pure": 2.5}, "free_path_nm": {"pure": 62}}, "mean_scattering_rates_of_phonons_at_300_K_per_ns": {"1.5 THz": {"by_the_defects": 5.5, "by_their_mass_alone": 0.045, "by_their_bonds_alone": 5.1, "in_the_pure_crystal": 43}, "2 THz": {"by_the_defects": 26, "by_their_mass_alone": 0.17, "by_their_bonds_alone": 23, "in_the_pure_crystal": 75}, "3 THz": {"by_the_defects": 170, "by_their_mass_alone": 1.9, "by_their_bonds_alone": 160, "in_the_pure_crystal": 200}, "4 THz": {"by_the_defects": 120, "by_their_mass_alone": 11, "by_their_bonds_alone": 110, "in_the_pure_crystal": 380}, "6 THz": {"by_the_defects": 140, "by_their_mass_alone": 9.7, "by_their_bonds_alone": 130, "in_the_pure_crystal": 420}, "8 THz": {"by_the_defects": 140, "by_their_mass_alone": 9.7, "by_their_bonds_alone": 140, "in_the_pure_crystal": 940}}}, "lowest_resonance": {"frequency_THz": 2.9}, "the_guest's_neighbours": [{"to": "3 O", "distance_Å": 1.81, "stretching_constant_eV_per_Å2": 20.0}, {"to": "3 O"}], "Ga's_neighbours_in_the_pure_crystal": [{"to": "3 O", "distance_Å": 1.93, "stretching_constant_eV_per_Å2": 6.1}, {"to": "3 O", "distance_Å": 2.08, "stretching_constant_eV_per_Å2": 1.3}], "principal_stiffnesses_against_moving_that_atom_alone_eV_per_Å2": {"Mo": [31.9, 40.2, 40.2], "Ga in the pure crystal": [13.8, 18.0, 18.0]}}}, "structure": {"host": {"cell_in_Å": {"r²SCAN": {"a": 4.996, "c": 13.465}, "HSE06": {"a": 4.986, "c": 13.454}, "PBEsol": {"a": 5.004, "c": 13.452}}, "sites_in_r²SCAN": [["Ga", "12c", 0.0, 0.0, 0.1448], ["O", "18e", 0.3033, 0.0, 0.25]], "starting_structure": "a measured one from the Crystallography Open Database"}, "the_guest's_place_in_r²SCAN_as_fractions_of_the_cell": [0.0, 0.0, 0.148], "nearby_atoms_in_r²SCAN_in_Å_from_the_guest_with_x_along_a_and_y_in_the_plane_of_a_and_b": [["Mo", 0.0, 0.0, 0.0], ["O", 0.82, 1.39, -0.83], ["O", -1.61, 0.01, -0.83], ["O", 0.8, -1.4, -0.83], ["O", 1.5, 0.04, 1.38], ["O", -0.79, 1.28, 1.37], ["O", -0.72, -1.32, 1.37], ["Ga", 0.0, 0.0, 2.97], ["Ga", -2.59, 1.53, 0.59], ["Ga", -0.03, -3.0, 0.59], ["Ga", 2.62, 1.48, 0.59]]}, "notes": {"on all the methods": ["These values are for this defect alone, spread at random, with no clusters or precipitates. The higher concentrations may be far more than the crystal can dissolve.", "A charged defect comes with free carriers or with other defects that balance its charge, and their own scattering is left out, as is any heat that carriers conduct. For a shallow dopant, the free carriers can scatter more than the dopant does.", "The charge's pull on the ions is included only within the supercell. In 16 tests in r²SCAN, carrying it on to 11 Å by Coulomb's law typically raised the added resistivity by about 10% (from −4 to +21%), so it's probably a little low here, unless other charges screen that pull. The rates at the lowest frequencies typically rose by half, and at most nearly threefold, while some others fell. In 56 more tests it moved the lowest resonance by over 10% in about a tenth, and at most by a factor of two.", "Spin–orbit coupling is left out.", "In r²SCAN, the added resistivity at 1e20 per cm³ changes by 1.2% without the finest mesh of wavevectors, by relaxation times, and by 19% if the second neighbours' own force constants come from the strain alone. So the change in the bonds reaches far, and some of it probably lies beyond the atoms that were moved.", "One of the pure crystal's shear moduli can be found from its long waves in two ways, which elasticity requires to agree. As speeds of sound, they differ by 13% in r²SCAN, probably from errors in the supercell's most distant force constants. ", "The pure crystal's own force constants and scattering rates were calculated once beforehand, in 842 core-hours, which the runs below leave out.", "VASP prints its BRMIX warning once in a charged cell's first, rough run, since that starts from neutral atoms' density. That one is harmless."]}, "run_times": ["r²SCAN relaxation in VASP (80 atoms): 1,094 s on 16 vCPUs (AMD EPYC).", "r²SCAN force constants in VASP, 2 runs (80 atoms): 692 to 2,853 s each on 16 vCPUs (AMD EPYC).", "the change in the force constants, and the supercell's stability, 4 runs: 1 to 2 s each on 4 vCPUs (AMD EPYC).", "r²SCAN relaxation in VASP, 2 runs (160 atoms): 577 to 1,658 s each on 32 vCPUs (AMD EPYC, Intel Xeon).", "r²SCAN force constants in VASP, 3 runs (160 atoms): 1,936 to 3,176 s each on 32 vCPUs (AMD EPYC, Intel Xeon).", "the T-matrix, and the Boltzmann equation in phono3py, 3 runs: 211 to 281 s each on 16 vCPUs (AMD EPYC, Intel Xeon).", "the scattering's phase shifts, for any resonances, 3 runs: 73 to 84 s each on 16 vCPUs (Intel Xeon).", "HSE06 relaxation in VASP (80 atoms): 1,560 s on 32 vCPUs (AMD EPYC).", "HSE06 force constants in VASP, 3 runs (80 atoms): 1,511 to 2,883 s each on 32 vCPUs (AMD EPYC, Intel Xeon).", "PBEsol relaxation in VASP (80 atoms): 262 s on 16 vCPUs (AMD EPYC).", "PBEsol force constants in VASP (80 atoms): 1,124 s on 16 vCPUs (Intel Xeon)."]}